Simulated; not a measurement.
{"formula": "CoPt2", "space_group": "Pnma", "property": "magnetic ground state among collinear orders", "method": {"name": "r²SCAN", "program": "dft", "known_error": "On metals of V to Ni other than oxides and halides in our tests, it told rightly whether a magnet has a net moment or is an antiferromagnet in 82 of 96, made strong magnets' net moments 14% too large on average, and gave moments to 13 of 22 that have no magnetic order. Its competing phases and elements may have used any of our builds. Put on one zero, their energies agreed within 0.13 meV per atom in nine of ten, but about one magnetic run in fifty ended in another state."}, "notes": ["The moments are spins alone, and a site's is that within a sphere whose radius is about 0.4 of its atom's shortest bond.", "A label such as Pt1 counts that element's sites, in the structure's order.", "The values with spin–orbit coupling rest on a further run, with no atom moved and the spins started along c. All the others leave it out.", "Moments that are too large can reverse the polarisation's sign, as they do in iron.", "r²SCAN puts the magnetic metals Cr, Fe and Co too low in energy beside many of their compounds, so one that has been made can seem unstable, most of all where that element is among its competing phases.", "In our tests r²SCAN made most magnetic metals' net moments too large, a few by over half. A weak moment can be several times too large, and even a large one may not be real."], "caution": "Some of these results are doubtful; see the notes after them.", "values": {"magnetic_order": "ferromagnetic", "kind_of_order_is_decided_in_this_method": true, "net_moment_μB_per_formula_unit": 2.79, "magnetisation_T": 0.77, "site_moments_μB": {"Co": 2.27, "Pt1": 0.34, "Pt2": 0.32}, "spin_polarisation_at_fermi_level_percent": -31, "with_spin_orbit": {"sizes_of_spin_moments_μB": {"Co": 2.25, "Pt": 0.32}, "net_spin_moment_μB_per_formula_unit": 2.75}, "without_it_on_the_same_k_points": {"sizes_of_spin_moments_μB": {"Co": 2.27, "Pt": 0.33}, "net_spin_moment_μB_per_formula_unit": 2.8}, "list_of_orders": [{"order": "parallel spins", "energy_meV_per_magnetic_atom": 0}, {"order": "spins opposed in none of the Co–Co pairs at 2.65 Å, none at 2.68 Å and half at 3.87 Å", "energy_meV_per_magnetic_atom": 42}, {"order": "spins opposed in none of the Co–Co pairs at 2.65 Å, none at 2.68 Å and all at 3.87 Å", "energy_meV_per_magnetic_atom": 62}, {"order": "spins opposed in half of the Co–Co pairs at 2.65 Å, none at 2.68 Å and half at 3.87 Å", "energy_meV_per_magnetic_atom": 69}, {"order": "spins opposed in all of the Co–Co pairs at 2.65 Å, none at 2.68 Å and half at 3.87 Å", "energy_meV_per_magnetic_atom": 83}]}, "structure": {"cell": {"a": 5.425, "b": 3.839, "c": 8.146}, "sites": [["Co", "4c", 0.1209, 0.25, 0.0803], ["Pt", "4c", 0.1198, 0.25, 0.758], ["Pt", "4c", 0.1287, 0.25, 0.4181]], "relaxed_in": "r²SCAN", "starting_structure": "a calculated one from the Open Quantum Materials Database"}, "ground_state": {"method": "r²SCAN", "program": "dft", "energy_above_hull_meV_per_atom": 23}, "notes_on_the_results": {"notes": ["By their coarse meshes of k-points, the list's energies can be several meV off.", "The polarisation is averaged over about 0.1 eV, and is negative since it favours the minority spin.", "The crystal lies 23 meV per atom above another structure of this formula, one from Alexandria in space group I4/mmm.", "This is the lowest state found from 16 collinear starts. The list's distances and energies, per Co, are from rougher runs with fewer k-points, on the structure relaxed from parallel spins. With the two compared states relaxed and with the full k-points, the best other state lies 37 meV per Co higher. The list leaves out further states, from +80 up.", "The search for the ground state has two passes, and its times and messages cover both. That descent is used where it ends clearly lower. The competing phases had no such descent, so a magnetic one may have a lower state too, which would raise the crystal against it. Other runs, those with parallel spins too, may have ended in higher fillings of the orbitals with no warning, so the differences between the magnetic orders can be off either way.", "The filling of the orbitals can lower the symmetry, and so split sites and k-points that would be equivalent. The space group, polarity and names of k-points here are those of the structure with any slight distortion averaged out. To within 0.01 Å, the relaxed atoms themselves have the space group P2_1/c."]}}